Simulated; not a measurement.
{"formula": "Y5Mo2O12", "space_group": "C2", "property": "a calculation that gave no result", "of": {"calculation": "a search for hops corrected by DFT", "settings": {"ion": "Y", "by": "interstitial", "directions": 3}}, "method": {"name": "a search for hops corrected by DFT, for the crystal as relaxed in r²SCAN+U (U = 2.7 eV on Mo)", "program": "UPET 0.3.1, and the DFT code"}, "notes": ["The remaining notes are on the crystal's structure and ground state.", "The gap in r²SCAN+U may be too narrow, but a U on Mo or W can also open a gap in a crystal that is really a metal.", "r²SCAN+U can choose the wrong magnetic order, or give one to a crystal that really has none.", "With a U, an order of the d orbitals can distort a crystal far more than it really does."], "caution": "Some of these results are doubtful; see the notes after them.", "structure": {"cell": {"a": 12.268, "b": 5.753, "c": 7.484, "beta": 107.96}, "sites": [["Y", "2a", 0, 0, 0], ["Y", "4c", 0.1864, 0.5042, 0.3231], ["Y", "4c", 0.1949, 0.4998, 0.861], ["Mo", "2b", 0, 0.2381, 0.5], ["Mo", "2b", 0, 0.7938, 0.5], ["O", "4c", 0.0003, 0.0137, 0.2972], ["O", "4c", 0.0004, 0.5124, 0.6831], ["O", "4c", 0.1535, 0.7502, 0.0728], ["O", "4c", 0.1562, 0.2539, 0.0774], ["O", "4c", 0.1589, 0.7503, 0.5816], ["O", "4c", 0.1684, 0.2654, 0.5835]], "relaxed_in": "r²SCAN+U (U = 2.7 eV on Mo)", "starting_structure": "a measured one from the Crystallography Open Database"}, "ground_state": {"method": "r²SCAN+U", "program": "dft", "energy_above_hull_meV_per_atom": 0, "magnetic_order": "ferromagnetic"}, "notes_on_the_results": {"notes": ["Those differ slightly, which adds to the error of any difference between the runs, and can by itself fail a check.", "No barrier is given for interstitial Y in all three directions, since DFT didn't settle the saddle in 10 steps from the learned potential's structure. The search ran in the learned potential PET-OMat, in a supercell of 76 atoms that repeats every 9.4 Å, with the crystal's lattice held. The interstitial is made by adding Y³⁺, against a uniform background charge. A real interstitial may take a lower charge than that. As the potential relaxes it in this supercell, without DFT, the interstitial can rest in several forms. Form A is at (0.50, 0.01, 0.00), with 6 O at 2.20 to 2.24 Å and 6 Y at 3.09 to 3.22 Å. Form B, which is 1.88 eV higher, is at (0.32, 0.51, 0.65), with 7 O at 2.18 to 2.31 Å, 2 Mo at 3.16 Å and 5 Y at 2.88 to 3.09 Å. Form C, which is 3.26 eV higher, is at (0.34, 0.51, 0.17), with 7 O at 2.14 to 2.46 Å, 2 Mo at 3.09 Å and 5 Y at 2.75 to 3.09 Å. Form D, which is 4.51 eV higher, is a pair of Y atoms 3.72 Å apart that share one Y1 site. Energies are counted from the interstitial's lowest form, and the potential's values, in the same supercell, are in brackets. Those values, all of the potential's other figures below and the lengths of the hops come from structures that the potential relaxed and DFT didn't. The interstitial's hops calculated in r²SCAN+U are one from form A to form B, in which 2 atoms move, but not in step, by 2.88 and 2.52 Å, with its saddle at 3.51 eV (3.60); one from form A to form B, in which 2 atoms move, but not in step, by 2.91 and 2.84 Å, at 4.50 eV (4.30); one from form B to form B, in which 2 atoms move, but not in step, by 2.88 and 2.50 Å, at 4.96 eV (4.39); one from form B to form D, in which 2 atoms move together, by 1.85 and 1.00 Å, at 5.14 eV (4.58). DFT's steps broke off before they had settled the saddle at 5.14 eV, so that energy is only the last step's, and is no result. The potential's own energies, on structures that it relaxed and DFT didn't, give 4.30 eV in this supercell. Taken as they stand, DFT's give a path in all three directions at 4.50 eV. That figure comes from a run that broke down, so it is no result. The path also needs 1 other kind of hop, with a lower saddle, which only the potential calculated. The potential's own figures are also in doubt, since the top of a hop that may decide the barrier changes from 2.35 to 1.21 eV between supercells of 76 and 304 atoms. Within one search, any second potential only recalculates the energies, with no atom moved, and its figures aren't given here.", "The remaining notes are on the crystal's structure and ground state.", "The crystal's relaxation began in space group C2/m with 19 atoms in the primitive cell, and didn't keep that symmetry."]}, "run_times": {"this_calculation": ["The learned potential PET-OMat, relaxations and nudged elastic bands for an interstitial's hops, then single points of the smaller cell in MACE-MPA-0 (77 atoms, at least 48 paths, minima and saddles relaxed again with 305 atoms): 4.5 h on 16 vCPUs (Intel Xeon).", "The learned potential PET-OMat, finite-difference Hessian to precondition DFT's steps, 5 runs (77 atoms): 48 to 62 s each on 4 vCPUs (AMD EPYC), summing to 4.7 min.", "r²SCAN+U single point, 3 runs (77 atoms, 1 k-point, spin-polarised, charged cell): 2.9 to 4.5 min each on 4 vCPUs (AMD EPYC), summing to 11 min.", "r²SCAN+U single point (77 atoms, 1 k-point, spin-polarised, charged cell): 4.0 min on 16 vCPUs (AMD EPYC).", "r²SCAN+U single point, 42 runs (77 atoms, 1 k-point, spin-polarised, charged cell): 41 s to 5.6 min each on 4 vCPUs (AMD EPYC), summing to 68 min.", "r²SCAN+U single point, with its SCF unconverged (77 atoms, 1 k-point, spin-polarised, charged cell): 12 min on 4 vCPUs (AMD EPYC).", "Together these used 79 vCPU-hours."]}}